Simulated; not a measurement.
{"formula": "CsDyCdSe3", "space_group": "Cmcm", "property": "relaxed structure and ground state", "method": {"name": "rev-vdW-DF2", "program": "VASP 6.6.1", "in_general": "The crystal is relaxed with density functional theory in VASP, a plane-wave PAW code, using rev-vdW-DF2, a nonlocal van der Waals functional, with spin. DFT starts from a learned potential's guess (PET-MAD or PET-OMat) where that lies near the starting structure, and from the starting structure too where the guess goes far. A few collinear magnetic orders are tried wherever a moment survives, and the relaxation keeps the starting symmetry unless such an order lowers it. All this is at 0 K, for perfectly ordered crystals, without zero-point energy, spin–orbit coupling or a Hubbard U. VASP gives the energies, forces and stresses, and our own optimiser moves the atoms and the cell, with the stress corrected for the finite cutoff.", "caveats": ["Holding 4f in the core can leave false steps in formation energy against La and Lu, which keep it in the valence. We haven't measured them in rev-vdW-DF2. A frozen 4f shell overstates the lanthanides' contraction. In our r²SCAN tests against measured cells, insulators' volumes were typically 2% too large with Pr or Nd and 1 to 2% too small with Dy to Tm, against 0.5% too large with Y, La or Lu.", "Our PAW files hold the 4f electrons of Dy in the core, as those of a trivalent ion, so its 4f moments and levels are left out unless a method treats that shell by name."]}, "notes": ["Dy is calculated as trivalent, with its 4f electrons held in the core, so their moment and levels are left out.", "Holding 4f in the core can leave false steps in formation energy against La and Lu, which keep it in the valence. We haven't measured them in rev-vdW-DF2. A frozen 4f shell overstates the lanthanides' contraction. In our r²SCAN tests against measured cells, insulators' volumes were typically 2% too large with Pr or Nd and 1 to 2% too small with Dy to Tm, against 0.5% too large with Y, La or Lu."], "values": {"volume_Å3_per_atom": 30.99, "density_g_per_cm3": 5.76, "formation_energy_eV_per_atom": -1.39, "band_gap_eV": 2.0, "least_direct_gap_eV": 2.0, "magnetic_order_without_4f_moments": "none"}, "structure": {"cell": {"a": 4.246, "b": 15.851, "c": 11.052}, "sites": [["Cs", "4c", 0, 0.2558, 0.25], ["Dy", "4a", 0, 0, 0], ["Cd", "4c", 0, 0.5422, 0.25], ["Se", "4c", 0, 0.9387, 0.25], ["Se", "8f", 0, 0.3786, 0.5432]], "relaxed_in": "rev-vdW-DF2", "starting_structure": "a measured one from the Crystallography Open Database", "before_relaxation": {"space_group": "Cmcm", "cell": {"a": 4.242, "b": 15.827, "c": 11.083}, "sites": [["Cs", "4c", 0, 0.2574, 0.25], ["Dy", "4a", 0, 0, 0], ["Cd", "4c", 0, 0.5417, 0.25], ["Se", "4c", 0, 0.9402, 0.25], ["Se", "8f", 0, 0.3798, 0.5453]]}}, "measured": ["Measured at 153 K: a = 4.242 Å, b = 15.827 Å and c = 11.083 Å (Mitchell et al., Inorganic Chemistry, 2003; COD 4313794). The relaxed volume is the same. In the measured cell, the relaxed fractional coordinates put every atom within 0.03 Å of its measured place."], "notes_on_the_results": {"notes": ["Relaxed CsDyCdSe₃: space group Cmcm, 12 atoms in the primitive cell, 30.99 Å³ per atom, 5.76 g/cm³", "Neighbours: Cs has 8 Se (2 at 3.59 and 6 at 3.78 Å). Dy has 6 Se (4 at 2.91 and 2 at 2.93 Å) [DySe₆ octahedron, angles 86 to 94°]. Cd has 4 Se (2 at 2.61 and 2 at 2.68 Å) [CdSe₄ tetrahedron, angles 105 to 122°]. Se1 has 2 Cd at 2.68 Å, 2 Dy at 2.93 Å and 2 Cs at 3.59 Å. Se2 has 1 Cd at 2.61 Å, 2 Dy at 2.91 Å and 3 Cs at 3.78 Å. The shortest Dy–Cd distance is 3.55 Å and Cs–Cd 4.00 Å.", "Formation energy: −1.390 eV per atom, from bcc Cs (space group Im-3m), hcp Dy (space group P6_3/mmc), hcp Cd (space group P6_3/mmc) and trigonal Se (space group P3_121).", "Magnetism: no moments survive from a start with parallel spins. Dy's 4f moment is left out, since its 4f electrons are held in the core.", "Band gap (rev-vdW-DF2): 2.00 eV, direct, at Γ."]}, "run_times": {"this_calculation": ["VASP, rev-vdW-DF2 single point, 2 runs (12 atoms): 80 s (20 k-points, spin-polarised, light settings) and 1.8 min (81 k-points) on 16 vCPUs.", "The learned potential PET-OMat, finite-difference Hessian to precondition DFT's relaxation (12 atoms): 8 s on 4 vCPUs (Intel Xeon).", "VASP, rev-vdW-DF2 relaxation (12 atoms, 20 k-points, 4 steps): 2.5 min on 16 vCPUs (Intel Xeon).", "VASP, rev-vdW-DF2 single point with band energies (12 atoms, 24 k-points, bands at 53 k-points): 1.9 min on 16 vCPUs (Intel Xeon).", "Together these used 2.0 vCPU-hours."]}}